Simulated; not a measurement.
{"formula": "Sc2Ni6P5", "space_group": "I4/mmm", "property": "electric field gradients and quadrupole couplings", "method": {"name": "r²SCAN", "program": "our DFT code", "known_error": "In our tests on 74 crystals, 83 quadrupole couplings of various elements lay typically 10% from the measured ones, and within 25% four times in five, though small ones can be far off."}, "notes": ["The gradients are for atoms at rest. Vzz is the tensor's principal value of largest size. A coupling is the size of eQVzz/h, for the isotope's tabulated quadrupole moment Q (Stone, IAEA, INDC(NDS)-0833, 2021). A site's number counts its element's sites in the structure's order."], "caution": "Some of these results are doubtful; see the notes after them.", "values": {"sites": {"Sc": {"Vzz_1e21_V_per_m2": -0.81, "asymmetry": 0.0, "Vzz_axis": "along c", "isotope": "45Sc", "quadrupole_coupling_size_MHz": 4.31, "highest_NQR_line_MHz": 0.924}, "Ni1": {"Vzz_1e21_V_per_m2": 1.21, "asymmetry": 0.0, "isotope": "61Ni", "quadrupole_coupling_size_MHz": 4.73, "highest_NQR_line_MHz": 2.37}, "Ni2": {"Vzz_1e21_V_per_m2": -1.67, "asymmetry": 0.5, "isotope": "61Ni", "quadrupole_coupling_size_MHz": 6.52, "highest_NQR_line_MHz": 3.4}, "P1": {"Vzz_1e21_V_per_m2": 2.6, "asymmetry": 0.0}, "P2": {"Vzz_1e21_V_per_m2": 4.68, "asymmetry": 0.0}, "P3": {"Vzz_1e21_V_per_m2": 4.49, "asymmetry": 0.0}}}, "structure": {"cell": {"a": 3.738, "c": 23.509}, "sites": [["Sc", "4e", 0, 0, 0.1524], ["Ni", "4d", 0, 0.5, 0.25], ["Ni", "8g", 0, 0.5, 0.0551], ["P", "2a", 0, 0, 0], ["P", "4e", 0, 0, 0.3018], ["P", "4e", 0, 0, 0.3956]], "relaxed_in": "r²SCAN", "starting_structure": "a guess, made by putting other elements into another crystal's structure, and relaxing or resizing it with learned potentials"}, "ground_state": {"method": "r²SCAN", "program": "our DFT code", "energy_above_hull_meV_per_atom": 15, "magnetic_order": "none"}, "notes_on_the_results": {"notes": ["The gradient at Ni1 and Ni2 is less sure than the known error says. In our repeats of gradients over 0.3 × 10²¹ V/m² that passed our other checks, our DFT code's and VASP's sizes differed by over a quarter at 17 of 48 sites of Ni and 12 of 44 of Ir, against 4% of all others.", "At Ni1, Ni2, P1, P2 and P3, a coarser mesh of k-points may change the gradient by up to a quarter, or by 0.04 × 10²¹ V/m² where it is small."]}, "run_times": {"this_property": ["Our DFT code, r²SCAN single point with electric field gradients (13 atoms, 1,152 k-points): 16 s on 16 vCPUs (AMD EPYC).", "Our DFT code, r²SCAN single point with electric field gradients (13 atoms, 675 k-points): 22 s on 4 vCPUs (AMD EPYC).", "Together these used 5.7 vCPU-minutes."]}}